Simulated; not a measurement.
{"formula": "Pb3Si2B6O16", "space_group": "P-1", "property": "refractive index and optical absorption", "method": {"name": "r²SCAN by independent particles, moved to HSE06's gap, without excitons, local fields, phonons or spin–orbit coupling", "program": "dft", "known_error": "In our tests on 54 crystals with direct gaps over 1.2 eV, it missed the refractive index measured below the gap by 3% on average, while Abbe numbers were about a quarter too high, and absorption near the edge was often only half the measured."}, "notes": ["If p, d or f levels of Pb form a band edge, spin–orbit coupling mixes them, which can brighten a weak or forbidden transition, though not one that parity forbids, and can shrink the spread between polarisations.", "The onsets share the error of HSE06's gap. In our tests on 56 compounds of Tl, Pb or Bi, HSE06 without spin–orbit coupling missed the measured gap by 0.5 eV on average, and was usually too wide.", "Coordinates of k are in the reciprocal axes of the conventional cell.", "The remaining notes are on the crystal's structure and ground state.", "The gap in r²SCAN is typically 20 to 30% too narrow, by our tests.", "With spin–orbit coupling a gap in r²SCAN is usually too narrow, so it needn't be nearer the real one than the gap without."], "caution": "Some of these results are doubtful; see the notes after them.", "structure": {"cell": {"a": 4.968, "b": 7.397, "c": 8.394, "alpha": 77.52, "beta": 77.97, "gamma": 88.74}, "sites": [["Pb", "1a", 0, 0, 0], ["Pb", "2i", 0.0804, 0.582, 0.7551], ["Si", "2i", 0.2851, 0.1853, 0.5566], ["B", "2i", 0.2835, 0.7483, 0.3035], ["B", "2i", 0.4681, 0.0859, 0.2508], ["B", "2i", 0.4706, 0.3104, 0.9686], ["O", "2i", 0.0121, 0.2938, 0.6232], ["O", "2i", 0.1946, 0.3309, 0.9884], ["O", "2i", 0.2794, 0.1789, 0.3652], ["O", "2i", 0.2894, 0.9812, 0.678], ["O", "2i", 0.3351, 0.9373, 0.2056], ["O", "2i", 0.3549, 0.6192, 0.1849], ["O", "2i", 0.4074, 0.7774, 0.9033], ["O", "2i", 0.4417, 0.7047, 0.4341]], "relaxed_in": "r²SCAN", "starting_structure": "a guess, made by putting other elements into another crystal's structure, and relaxing or resizing it with learned potentials"}, "values": {"refractive_index_at_long_wavelengths": 1.86, "electronic_permittivity": 3.48, "refractive_index_at_589_nm": 1.89, "refractive_index_at_589_nm_by_polarisation": {"at 14° from b": 1.88, "at 46° from c": 1.9, "at 29° from a": 1.91}, "birefringence_at_long_wavelengths": 0.03, "birefringence_at_589_nm": 0.032, "abbe_number": 41, "onset_of_direct_absorption_at_1_per_μm_eV": 5.33, "onset_above_band_gap_eV": 0.03, "onset_of_direct_absorption_at_10_per_μm_eV": 5.84, "direct_absorption_at_589_nm_per_μm": 0, "efficiency_of_an_ideal_solar_cell_0.5_μm_thick_by_direct_absorption_percent": 0.0}, "ground_state": {"method": "r²SCAN", "program": "dft", "energy_above_hull_meV_per_atom": 2, "magnetic_order": "none"}, "notes_on_the_results": {"notes": ["Every transition is moved up by 0.83 eV, which makes the least direct gap 5.29 eV, as in HSE06. That is also its band gap.", "The transition across r²SCAN's least direct gap, at the zone-boundary point k = (0, 0.5, 0.5), is weak: its Kane energy 2|p|²/m is 0.99 eV, as a mean over polarisations. The first transition at that point whose mean Kane energy is 1 eV or more lies 1.39 eV higher.", "Some polarisation reaches 1 per μm at 5.29 eV, and at 5.83 eV all of them do, a spread of 0.54 eV. The first polarisation lies at 44° from c and the last at 27° from b, 82° apart.", "Up to 12 eV, the mean ε₂, smoothed by 0.1 eV, has a peak of 5.2 at 7.8 eV.", "Spin–orbit coupling, which is left out, narrows the least direct gap by 0.50 eV, and may move the onsets by as much."]}, "run_times": {"this_property": ["HSE06 single point with band energies (27 atoms, 24 k-points, bands at 5 k-points): 41 s on 16 vCPUs (Intel Xeon).", "r²SCAN single point with independent-particle optics (27 atoms, 60 k-points, 30-point k-mesh for the optics, 152 bands, k·p interpolation between the k-points): 18 s on 16 vCPUs (AMD EPYC).", "r²SCAN single point with independent-particle optics (27 atoms, 60 k-points, 1 k-point for the optics, 43 empty bands): 21 s on 16 vCPUs (Intel Xeon).", "Together these used 21 vCPU-minutes."]}}